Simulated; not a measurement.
{"formula": "Na3Nd(BO3)2", "space_group": "P2_1/c", "property": "large polarons", "method": {"name": "r²SCAN, by Fröhlich's model and Feynman's solution of it, from the band masses, the Born charges and the vibrations at Γ", "program": "our DFT code", "known_error": "In our tests on six simple semiconductors and halides, the electrons' coupling lay within 20% of the value that follows from measurements in five (listed by Devreese, arXiv:cond-mat/0004497) and was half of it in CuCl (whose measured phonon we took from memory), and holes, edges of d or f bands and compounds of Pb, Bi or Po weren't tested; none of those tests used our PAW files with 4f in the core."}, "notes": ["With 4f held in the core, the band edges are those of the other electrons, and the real crystal may have a 4f level between them.", "Masses are in electron masses, at the polar phonons' energy from each band edge, and α is the Fröhlich coupling. The model leaves out short-range forces, which can trap a carrier whatever its α.", "The remaining notes are on the crystal's structure and ground state.", "Nd is calculated as trivalent, with its 4f electrons held in the core, so their moment and levels are left out. Its PAW file is pslibrary's, regenerated with an added f projector that was set by agreement with VASP.", "The gap in r²SCAN is usually too narrow, but the 4f levels that are left out, above all Pr's and Tb's, can really lie inside a wide gap, and make the real one narrower still."], "structure": {"cell": {"a": 6.624, "b": 8.756, "c": 12.047, "beta": 122.68}, "sites": [["Na", "4e", 0.0799, 0.1843, 0.1051], ["Na", "4e", 0.0811, 0.06, 0.3894], ["Na", "4e", 0.3236, 0.7323, 0.8427], ["Nd", "4e", 0.4868, 0.6157, 0.6442], ["B", "4e", 0.0826, 0.1012, 0.8618], ["B", "4e", 0.3651, 0.5672, 0.1237], ["O", "4e", 0.1129, 0.6028, 0.6286], ["O", "4e", 0.1229, 0.2169, 0.7982], ["O", "4e", 0.2468, 0.5197, 0.4118], ["O", "4e", 0.2895, 0.081, 0.6158], ["O", "4e", 0.3123, 0.6513, 0.015], ["O", "4e", 0.4913, 0.6358, 0.2477]], "relaxed_in": "r²SCAN", "starting_structure": "a measured one from the Crystallography Open Database"}, "values": {"electron_frohlich_coupling": 3.37, "electron_polaron_binding_meV": 176, "electron_polaron_mass_m_e": 1.2, "hole_frohlich_coupling": 10.4, "hole_polaron_binding_meV": null, "hole_polaron_mass_m_e": null, "mean_longitudinal_polar_phonon_meV": 50}, "ground_state": {"method": "r²SCAN", "program": "our DFT code", "energy_above_hull_meV_per_atom": 0, "magnetic_order_without_4f_moments": "none"}, "notes_on_the_results": {"notes": ["ε∞ is 2.75 and ε₀ is 9.72, and 1/ε∞ − 1/ε₀, as a mean over directions, is 0.259. The longitudinal polar modes that screen most lie between 19 and 168 meV. One mean stands for them only roughly.", "Electrons, at Γ: the conductivity mass is 0.55, and α uses ⟨√m⟩² = 0.55. Summed over the polar modes, α is 3.37, and with a mean phonon of 50 meV the length √(ħ/2mω) is 11.8 Å. The polaron is bound by 176 meV, and its mass is 1.2.", "Holes, at Γ: the conductivity mass is 5.6, and α uses ⟨√m⟩² = 5.5. Summed over the polar modes, α is 10.45, and with a mean phonon of 50 meV the length √(ħ/2mω) is 3.7 Å. The polaron is bound by 726 meV, and its mass is 1500. With the band's anisotropy, the coupling adds to the polaron's mass, to first order, as α = 15.58 would in a round band. By direction and band, the masses run from about 1.4 to 17 or more, so one mass stands for them only roughly. The polaron's binding and mass count as no value, since so strongly coupled a carrier may well trap itself and hop, which a large polaron's model doesn't describe. Many carriers would lie further from the edge than the band was followed, so the conductivity mass and the polaron's mass are rough.", "Each band within 0.12 eV of an edge is calculated out to 0.4 Å⁻¹ from it, and interpolated smoothly between the calculated directions. The conductivity mass is from the carriers' mean squared speed in those bands, by Boltzmann's weights. Their kT is set to two fifths of the phonons' energy, so that a parabolic band's current would be carried at that energy.", "For the coupling and the range of masses, a band is taken as a parabola in each direction, which understates α and the polaron's mass where it flattens further out. Where it doesn't reach the phonons' energy, the parabola is fitted where it comes nearest to that, and is rough. In the coupling, a split-off band counts by its Boltzmann factor at 300 K, or is left out if it's over 0.04 eV away and flat in some direction. A polaron's mass is the conductivity mass times the factor that Feynman's whole solution gives for the ellipsoid that best fits its band."]}, "run_times": {"this_property": ["Our DFT code, r²SCAN DFPT Γ-point phonons, permittivity and Born charges with their ground state (48 atoms, 24 k-points): 68 min on 16 vCPUs (Intel Xeon).", "Our DFT code, r²SCAN single point with band energies (48 atoms, 24 k-points, bands at 105 k-points): 67 s on 16 vCPUs (Intel Xeon).", "Together these used 18 vCPU-hours."]}}